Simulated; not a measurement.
{"formula": "C14H15BrN2O2", "space_group": "C2", "property": "spin–orbit splittings at the band edges", "method": {"name": "r²SCAN with spin–orbit coupling", "program": "dft", "known_error": "In our tests on 11 semiconductors with no atom heavier than tellurium, r²SCAN's split-off energies were typically 5% under the measured ones (in Carrier and Wei, arXiv:cond-mat/0403409), while its gaps are usually too narrow, and its spin splittings have had only one test against measurement (Sakano et al., arXiv:1205.3005)."}, "notes": ["The bands, and so the gap, were made self-consistent with spin–orbit coupling, with no atom moved.", "Coordinates of k are in the reciprocal axes of the conventional cell.", "The remaining notes are on the crystal's structure and ground state.", "In a crystal of molecules, the gap in r²SCAN+rVV10 was typically 35 to 45% narrower than by G₀W₀ in our tests."], "values": {"r²SCAN_gap_without_the_coupling_eV": 3.03, "r²SCAN_gap_with_the_coupling_eV": 3.03, "valence_top_at": "Γ", "conduction_bottom_at": "near k = (0.38, 0.5, −0.04)", "valence_spin_splitting_meV": 0, "valence_spin_splitting_coefficient_α_eV_Å": "under 0.05", "conduction_spin_splitting_meV": 0, "conduction_spin_splitting_coefficient_α_eV_Å": "under 0.05"}, "structure": {"cell": {"a": 14.176, "b": 6.831, "c": 14.098, "beta": 106.59}, "sites": [["C", "4c", 0.0055, 0, 0.1288], ["C", "4c", 0.0188, 0.9974, 0.24], ["C", "4c", 0.0232, 0.2059, 0.2821], ["C", "4c", 0.0652, 0.8838, 0.7378], ["C", "4c", 0.0807, 0.4527, 0.1839], ["C", "4c", 0.1256, 0.1829, 0.4551], ["C", "4c", 0.1573, 0.5904, 0.1713], ["C", "4c", 0.1578, 0.6329, 0.0743], ["C", "4c", 0.1965, 0.2889, 0.324], ["C", "4c", 0.2092, 0.2074, 0.4137], ["C", "4c", 0.217, 0.697, 0.2502], ["C", "4c", 0.2183, 0.7799, 0.0571], ["C", "4c", 0.224, 0.3897, 0.8643], ["C", "4c", 0.225, 0.3482, 0.768], ["H", "4c", -0.0023, 0.8508, 0.1], ["H", "4c", 0.0245, 0.1932, 0.5874], ["H", "4c", 0.0451, 0.2814, 0.7544], ["H", "4c", 0.0608, 0.8833, 0.6591], ["H", "4c", 0.068, 0.0666, 0.1102], ["H", "4c", 0.0607, 0.0818, 0.9095], ["H", "4c", 0.064, 0.7321, 0.7621], ["H", "4c", 0.0884, 0.9255, 0.2778], ["H", "4c", 0.1085, 0.5534, 0.0135], ["H", "4c", 0.1359, 0.948, 0.7788], ["H", "4c", 0.1774, 0.5053, 0.8781], ["H", "4c", 0.1805, 0.4323, 0.7059], ["H", "4c", 0.2176, 0.6674, 0.3258], ["H", "4c", 0.2192, 0.813, 0.9821], ["H", "4c", 0.2576, 0.3354, 0.2979], ["O", "4c", 0.0028, 0.4576, 0.8726], ["O", "4c", 0.1351, 0.1563, 0.5441], ["N", "4c", 0.0368, 0.2094, 0.388], ["N", "4c", 0.1032, 0.3218, 0.2625], ["Br", "4c", 0.1625, 0.6646, 0.5036]], "relaxed_in": "r²SCAN+rVV10", "starting_structure": "a measured one from the Crystallography Open Database"}, "ground_state": {"method": "r²SCAN+rVV10", "program": "dft", "energy_above_hull_meV_per_atom": 216, "magnetic_order": "none"}, "notes_on_the_results": {"notes": ["Without the coupling, neither edge is a threefold level that lies clear of the other bands, so no split-off energy is given.", "Spins at the valence edge: the band's two branches lie within 1 meV of each other. Near Γ they have no splitting that is linear in k, or one with a coefficient under 0.05 eV Å. The fit gives about 0.006, which is too small to be resolved here.", "Spins at the conduction edge: the band's two branches lie within 1 meV of each other. Near the zone-boundary point k = (0.5, 0.5, 0) they have no splitting that is linear in k, or one with a coefficient under 0.05 eV Å.", "The remaining notes are on the crystal's structure and ground state.", "Its volume ends 8% smaller than in the measured structure from which it began. The calculation leaves out thermal and zero-point expansion."]}, "run_times": {"this_property": ["r²SCAN single point, 2 runs (68 atoms): 20 s (25 k-points) and 30 s (72 k-points) on 16 vCPUs (Intel Xeon).", "r²SCAN single point with band energies, 2 runs (68 atoms, 25 k-points): 41 s (bands at 30 k-points) and 52 s (bands at 56 k-points) on 16 vCPUs (Intel Xeon).", "r²SCAN+SOC single point with band energies (68 atoms, 25 k-points, with a search for the band edges over many further k-points): 4.5 min on 16 vCPUs (Intel Xeon).", "Together these used 1.8 vCPU-hours."]}}